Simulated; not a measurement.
{"formula": "TiS2", "space_group": "P-3m1", "property": "relaxed structure and ground state", "method": {"name": "optB88-vdW", "program": "VASP 6.6.1", "in_general": "The crystal is relaxed with density functional theory in VASP, a plane-wave PAW code, using optB88-vdW, a nonlocal van der Waals functional, with spin. DFT starts from a learned potential's guess (PET-MAD or PET-OMat) where that lies near the starting structure, and from the starting structure too where the guess goes far. A few collinear magnetic orders are tried wherever a moment survives, and the relaxation keeps the starting symmetry unless such an order lowers it. All this is at 0 K, for perfectly ordered crystals, without zero-point energy, spin–orbit coupling or a Hubbard U. VASP gives the energies, forces and stresses, and our own optimiser moves the atoms and the cell, with the stress corrected for the finite cutoff."}, "values": {"volume_Å3_per_atom": 19.34, "density_g_per_cm3": 3.21, "formation_energy_eV_per_atom": -1.433, "band_gap_eV": 0.0, "magnetic_order": "none"}, "structure": {"cell": {"a": 3.417, "c": 5.738}, "sites": [["Ti", "1a", 0, 0, 0], ["S", "2d", "1/3", "2/3", 0.2473]], "relaxed_in": "optB88-vdW", "starting_structure": "a measured one from the Crystallography Open Database", "before_relaxation": {"space_group": "P-3m1", "cell": {"a": 3.412, "c": 5.695}, "sites": [["Ti", "1a", 0, 0, 0], ["S", "2d", "1/3", "2/3", 0.25]]}}, "measured": ["Measured at an unlisted temperature: a = 3.412 Å and c = 5.695 Å (Ehrlich, Zeitschrift für anorganische und allgemeine Chemie 260, 1, 1949; COD 1537865). The relaxed volume is 1.1% larger. In the measured cell, the relaxed fractional coordinates put every atom within 0.02 Å of its measured place."], "notes_on_the_results": {"notes": ["Relaxed TiS₂: space group P-3m1, 3 atoms in the primitive cell, 19.34 Å³ per atom, 3.21 g/cm³", "Neighbours: Ti has 6 S at 2.43 Å [TiS₆ octahedron]. S has 3 Ti at 2.43 Å. The shortest Ti–Ti distance is 3.42 Å.", "The strongest bonds, judged by their lengths, form layers, and the shortest contact between those is S–S at 3.51 Å.", "Formation energy: −1.433 eV per atom, from hcp Ti (space group P6_3/mmc) and orthorhombic S₈ (space group Fddd).", "Magnetism: no moments. No lower state came from starting with parallel spins.", "Band gap (optB88-vdW): none, as the valence and conduction bands overlap, by at least 0.08 eV. The density of states at the Fermi level, averaged over about 0.1 eV, is 0.08 per eV per atom."]}, "run_times": {"this_calculation": ["VASP, optB88-vdW single point, 3 runs (3 atoms, light settings): from 22 s (450 k-points) to 26 s (450 k-points, spin-polarised) on 16 vCPUs, summing to 71 s.", "The learned potential PET-OMat, finite-difference Hessian to precondition DFT's relaxation, 3 runs (3 atoms): 7 to 8 s each on 4 vCPUs (Intel Xeon), summing to 22 s.", "VASP, optB88-vdW relaxation, 3 runs (3 atoms): from 52 s (450 k-points, 3 steps) to 99 s (2,304 k-points, 3 steps) on 16 vCPUs, summing to 3.6 min.", "VASP, optB88-vdW single point with band energies (3 atoms, 972 k-points, bands at 1,028 k-points): 78 s on 16 vCPUs (AMD EPYC).", "Together these used 99 vCPU-minutes."]}}